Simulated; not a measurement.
{"formula": "MgHg2Te3", "space_group": "Cmc2_1", "property": "surface energy and band edges", "of": {"face": "(1 0 0)", "termination": "HgTe, with MgTe at 2.27 Å beneath it as cut"}, "method": {"name": "r²SCAN+rVV10 on a slab, with HSE06 for the band edges that are marked so", "program": "dft", "known_error": "In our tests on ten faces, ionisation energies were on average 0.4 eV off in HSE06 and 0.8 in r²SCAN, and up to 1.1 and 1.7 too low (MgO), and seven faces' affinities 0.3 and 0.4 eV off on average, and up to 0.9 and 1.2; the surface energy is untested."}, "notes": ["The cut breaks 6.7 Hg–Te (2.82 Å) bonds per nm², for the two new faces together.", "The slab is bare and stoichiometric. A learned potential (PET-OMat) chose its cut and starting positions, from which r²SCAN+rVV10 relaxed it, with its middle held. A reconstruction may have been missed.", "The remaining notes are on the crystal's structure and ground state.", "Without spin–orbit coupling, a narrow gap in r²SCAN+rVV10 of a compound of Sb, Te, Hg or Tl can be too wide as well as too narrow.", "With spin–orbit coupling a gap in r²SCAN+rVV10 is usually too narrow, so it needn't be nearer the real one than the gap without."], "values": {"surface_energy_J_per_m2": 0.22, "ionisation_energy_eV": 5.43, "electron_affinity_eV": 4.68, "ionisation_energy_hse06_eV": 5.65, "electron_affinity_hse06_eV": 4.53, "gap_at_face_eV": 0.75, "tensile_surface_stress_averaged_over_directions_N_per_m": 0.2, "outer_atoms_move_out_from_slab_middle_A": {"Te": 0.19, "Hg": -0.62}}, "structure": {"cell": {"a": 13.738, "b": 7.936, "c": 7.547}, "sites": [["Mg", "4a", 0, 0.1654, 0], ["Hg", "8b", 0.167, 0.3314, 0.4991], ["Te", "4a", 0, 0.1616, 0.3684], ["Te", "8b", 0.1642, 0.3326, 0.8743]], "relaxed_in": "r²SCAN+rVV10", "starting_structure": "a calculated one from the Open Quantum Materials Database", "slab": {"atoms": 36, "thickness_A": 20.6, "surface_cell": {"a": 7.55, "b": 7.94, "gamma": 90.0}}}, "ground_state": {"method": "r²SCAN+rVV10", "program": "dft", "energy_above_hull_meV_per_atom": 18, "magnetic_order": "none"}, "notes_on_the_results": {"notes": ["The values leave out spin–orbit coupling, which takes the crystal's gap from 0.75 to 0.50 eV, and can move both band edges."]}, "run_times": {"this_property": ["The learned potential PET-OMat, first guess at the structure, which DFT may not use (12 atoms): 10 s on 4 vCPUs (AMD EPYC).", "The learned potential PET-OMat, screening and relaxations of candidate slabs, 3 runs (at most 128 atoms): from 49 s (1 face) to 4.8 min (12 faces) on 16 vCPUs (AMD EPYC), summing to 6.5 min.", "r²SCAN+rVV10 relaxation in a fixed cell, 8 runs (cell with vacuum): from 26 s (24 atoms, 9 k-points, 6 steps) to 74 s (60 atoms, 6 k-points, 5 steps) on 16 vCPUs (AMD EPYC), summing to 5.7 min.", "r²SCAN+rVV10 single point, 12 runs (cell with vacuum): from 17 s (24 atoms, 9 k-points) to 65 s (60 atoms, 12 k-points) on 16 vCPUs (AMD EPYC), summing to 6.7 min.", "r²SCAN+rVV10 single point, 4 runs: from 33 s (12 atoms, 108 k-points) to 39 s (12 atoms, 80 k-points) on 4 vCPUs (AMD EPYC), summing to 2.4 min.", "r²SCAN+rVV10 single point with band energies, 4 runs (cell with vacuum): from 62 s (36 atoms, 16 k-points, bands at 16 k-points) to 2.5 min (60 atoms, 12 k-points, bands at 14 k-points) on 16 vCPUs, summing to 6.1 min.", "r²SCAN+rVV10 single point with band energies, 2 runs (12 atoms, bands at 1 k-point): 17 s (36 k-points) and 23 s (60 k-points) on 4 vCPUs (AMD EPYC).", "HSE06 single point, 5 runs: from 23 s (12 atoms, 36 k-points) to 4.4 min (36 atoms, 6 k-points, cell with vacuum) on 16 vCPUs (AMD EPYC), summing to 9.8 min.", "Together these used 9.5 vCPU-hours.", "These runs were for 4 cuts of its faces together."]}}